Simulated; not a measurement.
{"formula": "Ta6MoPd", "space_group": "I4/mmm", "property": "electric field gradients and quadrupole couplings", "method": {"name": "r²SCAN", "program": "our DFT code", "known_error": "In our tests on 74 crystals, 83 quadrupole couplings of various elements lay typically 10% from the measured ones, and within 25% four times in five, though small ones can be far off."}, "notes": ["The gradients are for atoms at rest. Vzz is the tensor's principal value of largest size. A coupling is the size of eQVzz/h, for the isotope's tabulated quadrupole moment Q (Stone, IAEA, INDC(NDS)-0833, 2021). A site's number counts its element's sites in the structure's order.", "Spin–orbit coupling is left out, which can move the gradients at and beside Ta. In our tests it moved some heavy elements' by next to nothing, and Bi's in Bi₂Se₃ by over half.", "The gradient at Pd is what is left of large parts that cancel. In our repeats of gradients over 0.3 × 10²¹ V/m² that passed our other checks, our DFT code's and VASP's sizes differed by over a quarter at 3 of 36 sites of Pd and 12 of 55 of Pt."], "caution": "Some of these results are doubtful; see the notes after them.", "structure": {"cell": {"a": 4.555, "c": 13.317}, "sites": [["Ta", "4e", 0, 0, 0.248], ["Ta", "8g", 0, 0.5, 0.1221], ["Mo", "2a", 0, 0, 0], ["Pd", "2b", 0, 0, 0.5]], "relaxed_in": "r²SCAN", "starting_structure": "a calculated one from the Alexandria database"}, "values": {"sites": {"Ta1": {"Vzz_1e21_V_per_m2": 14.6, "asymmetry": 0.0, "isotope": "181Ta", "quadrupole_coupling_size_MHz": 1120, "highest_NQR_line_MHz": 240}, "Ta2": {"Vzz_1e21_V_per_m2": 2.66, "asymmetry": 0.34, "isotope": "181Ta", "quadrupole_coupling_size_MHz": 204, "highest_NQR_line_MHz": 43.1}, "Mo": {"Vzz_1e21_V_per_m2": -16.2, "asymmetry": 0.0, "Vzz_axis": "along c", "isotope": "95Mo", "quadrupole_coupling_size_MHz": 8.63, "highest_NQR_line_MHz": 2.59}, "Pd": {"Vzz_1e21_V_per_m2": -2.18, "asymmetry": 0.0, "isotope": "105Pd", "quadrupole_coupling_size_MHz": 34.8, "highest_NQR_line_MHz": 10.4}}}, "ground_state": {"method": "r²SCAN", "program": "our DFT code", "energy_above_hull_meV_per_atom": 26, "magnetic_order": "none"}, "notes_on_the_results": {"notes": ["By Löwdin's projections, Mo's d orbitals hold 5.55 electrons, and dxy + dx²−y² − (dxz + dyz)/2 − dz² is −0.06, with z along the axis of Vzz. These counts move charge from anions to cations, so they compare only between sites with like neighbours, and to about 0.03 electron. A positive imbalance makes Vzz more positive, but uneven p orbitals, which aren't counted, often outweigh it.", "At Ta1, Ta2 and Pd, a coarser mesh of k-points may change the gradient by up to a quarter, or by 0.04 × 10²¹ V/m² where it is small."]}, "run_times": {"this_property": ["Our DFT code, r²SCAN single point with electric field gradients (8 atoms, 3,087 k-points): 12 s on 16 vCPUs (AMD EPYC).", "Our DFT code, r²SCAN single point with electric field gradients (8 atoms, 1,600 k-points): 24 s on 4 vCPUs (AMD EPYC).", "Our DFT code, r²SCAN single point (8 atoms, 800 k-points): 20 s on 4 vCPUs (AMD EPYC).", "Together these used 6.1 vCPU-minutes."]}}